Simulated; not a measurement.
{"reaction": "ZrCp2(NEt2)2 → ZrCp2(NEt2) + NEt2", "what": "Loss of NEt2 from bis(cyclopentadienyl)bis(diethylamido)zirconium as a radical, in the gas", "ligands": {"Cp": "cyclopentadienyl", "NEt2": "diethylamido"}, "about": "Each species is calculated as one uncharged molecule in vacuum, in its lowest form found, whatever its form in a real solid, liquid or vapour. Molecules are chosen to fill series, and some have never been made.", "series": ["Loss of NEt2 from MCp2(NEt2)2 as a radical, in the gas", "Loss of X from ZrCp2X2 as a radical, in the gas", "Loss of NEt2 from Zr(NEt2)ₙCp₄₋ₙ as a radical, in the gas"], "method": {"program": "The DFT code, in Gaussian basis sets, with all electrons and scalar relativity (X2C).", "structures": "Shapes, conformers and spins were searched with the learned potential OrbMol-v2. The lowest few of each spin were then relaxed in PBE0-D3(BJ), which also gave the harmonic vibrations. That used x2c-TZVPPall on C and H, and the energies' basis on other atoms.", "energies": "Single points on those structures, each with a search for lower electronic states, in x2c-TZVPPall (quadruple zeta from K on) with added diffuse functions, and with no counterpoise correction. Open shells are unrestricted, and so is a singlet where that lowers it. Each species has the spin that is lowest in ωB97M-V, which is the main method. ωB97M(2) is a double hybrid. Its second-order term can fail badly for a partly filled d shell, above all in the first row.", "thermal_terms": "An ideal gas at 1 bar, of rigid rotors with PBE0-D3(BJ)'s unscaled harmonic vibrations. The entropy of modes under about 100 cm⁻¹ is damped by Grimme's formula. Only one conformer counts, so entropies and free energies of floppy molecules are rough. All the methods share these terms, and the spin–orbit shift.", "charges_and_bond_orders": "Intrinsic charges and spin populations come from the DFT code's own form of intrinsic atomic orbitals, and bond orders are Wiberg–Mayer indices in similar orbitals.", "spin_orbit_coupling": "Its shift is that of self-consistent two-component PBE0, in a triple-zeta basis with spin–orbit core potentials on heavy atoms. A light degenerate radical has its first-order lowering instead, and a free F, Cl or Br atom has its hydride's shift plus that lowering (an atom's from the DFT code's built-in PBE atom)."}, "check_against_measurements": "This reaction counts as unchecked, as the check had too few cases like it. On 30 measured transition metals' bond enthalpies (nearly all to F, Cl or methyl, and none of them to Zr or Hf), ωB97M-V is off by a mean of 18 kJ/mol (4.8%), and passes the marks that were set beforehand.", "check_of_the_search": "Of 139 random reactions that were searched again, with 2.5 times the effort and other random starts, 0 of 263 species and 2 of 32 saddles came out over 4 kJ/mol lower. The largest fall in a barrier was 41 kJ/mol (13%). The reaction enthalpies moved by a mean of 0.1 kJ/mol (0.04%). That leaves out 1 whose repeat hadn't ended.", "products_less_reactants": {"enthalpy_at_298_K_kJ_per_mol": {"ωB97M-V": 277.6, "PBE0-D3(BJ)": 262.0, "r²SCAN-D4": 255.7, "ωB97M(2)": 285.2}, "agreement": "The 4 values agree on its sign. They span 30 kJ/mol, or 11% of ωB97M-V's.", "its_parts_kJ_per_mol": {"ωB97M-V electronic energy": 290.4, "spin–orbit shift": 0.0, "PBE0-D3(BJ) zero-point energy": -14.3, "heating to 298 K": 1.5}, "PBE0-D3(BJ)_entropy_at_298_K_J_per_mol_K": 217, "ωB97M-V_Gibbs_energy_at_1_bar_kJ_per_mol": {"298 K": 213, "500 K": 169, "700 K": 125}, "D3(BJ)_dispersion's_part_of_PBE0's_value_kJ_per_mol": 45.6}, "the_broken_bond_in_PBE0-D3(BJ)": {"ligand": "NEt2", "distances_Å": {"Zr–N": 2.097}, "bond_order": 0.92, "relaxed_force_constant_N_per_m": 224, "ligand's_intrinsic_charge_e": -0.33, "ligand's_Bader_charge_e": -0.58, "electronic_energy_to_part_the_unrelaxed_fragments_kJ_per_mol": 346, "their_relaxation_afterwards_kJ_per_mol": {"the rest": -52, "the ligand": -19}}, "ceilings_on_the_rate": {"method": "A rough ceiling, as no path was searched: the equilibrium constant, times the rate at which the two products would rejoin if every collision of hard spheres 5 Å across did so, and at most kT/h. A barrier to rejoining, a change of spin or the need to line up makes the real rate lower, perhaps by powers of ten. It's the forward rate alone, in the high-pressure limit, so a small molecule at a reactor's pressure can be far slower, and a surface far faster. The rates aren't checked against measurements, and an error of 10 kJ/mol changes one 8-fold at 300 °C. The methods share their entropies, whose error can be tenfold too, and isn't in the spread.", "200 °C": {"log10_of_the_rate_per_s": {"ωB97M-V": -9.6, "PBE0-D3(BJ)": -7.8, "r²SCAN-D4": -7.2, "ωB97M(2)": -10.4}, "spread_across_methods_in_powers_of_ten": 3.3, "in_ωB97M-V": {"set_by": "the products' parting", "ΔH_kJ_per_mol": 276, "log10_of_the_prefactor_of_exp(−ΔH/RT)_per_s": 20.9}}, "300 °C": {"log10_of_the_rate_per_s": {"ωB97M-V": -4.3, "PBE0-D3(BJ)": -2.8, "r²SCAN-D4": -2.3, "ωB97M(2)": -5.0}, "spread_across_methods_in_powers_of_ten": 2.7, "in_ωB97M-V": {"set_by": "the products' parting", "ΔH_kJ_per_mol": 275, "log10_of_the_prefactor_of_exp(−ΔH/RT)_per_s": 20.8}}, "400 °C": {"log10_of_the_rate_per_s": {"ωB97M-V": -0.6, "PBE0-D3(BJ)": 0.7, "r²SCAN-D4": 1.1, "ωB97M(2)": -1.1}, "spread_across_methods_in_powers_of_ten": 2.3, "in_ωB97M-V": {"set_by": "the products' parting", "ΔH_kJ_per_mol": 274, "log10_of_the_prefactor_of_exp(−ΔH/RT)_per_s": 20.7}}}, "species": [{"species": "ZrCp2(NEt2)2", "name": "bis(cyclopentadienyl)bis(diethylamido)zirconium", "formula": "C18H30N2Zr", "spin": "singlet", "starts_relaxed": {"by the learned potential": 56, "by DFT, until clearly higher": 2}, "in_PBE0-D3(BJ)": {"bonds_to_the_centre": [{"ligand": "Cp", "count": 2, "binds": "by 5 of its 5 possible donor atoms", "distances_Å": {"Zr–C": [2.539, 2.552, 2.568, 2.59, 2.592]}, "sum_of_those_bonds'_orders": 1.1, "ligand's_intrinsic_charge_e": -0.33}, {"ligand": "NEt2", "count": 2, "distances_Å": {"Zr–N": 2.097}, "bond_order": 0.92, "relaxed_force_constant_N_per_m": 224, "ligand's_intrinsic_charge_e": -0.33}], "angles_degrees": {"Cp–Zr–Cp": [124], "Cp–Zr–N": [105, 111], "N–Zr–N": [98]}, "centre's_charge_e": {"intrinsic": 1.32, "Bader": 2.23}, "dipole_moment_D": 0.31, "highest_filled_level_eV": -5.3, "orbital_gap_eV": 4.81, "zero_point_energy_kJ_per_mol": 1175.1, "entropy_at_298_K_J_per_mol_K": 661, "strongest_harmonic_infrared_bands_[cm⁻¹,km/mol]": [[814, 283], [1040, 161], [2942, 147], [3053, 88], [3115, 189]], "atoms_Å": "Zr 0.000 0.000 0.000; C -0.932 1.238 -2.048; C -0.859 -0.117 -2.400; C -1.786 -0.826 -1.604; C -2.464 0.108 -0.794; C -1.927 1.377 -1.049; H -0.327 2.033 -2.454; H -0.190 -0.552 -3.125; H -1.960 -1.891 -1.634; H -3.246 -0.113 -0.085; H -2.240 2.295 -0.580; C -0.120 -2.157 1.428; C -1.394 -1.579 1.510; C -1.272 -0.340 2.171; C 0.081 -0.179 2.544; C 0.796 -1.289 2.073; H 0.110 -3.107 0.975; H -2.303 -2.003 1.114; H -2.072 0.353 2.381; H 0.493 0.668 3.068; H 1.858 -1.448 2.170; C 1.380 -3.211 -1.780; C 2.130 -2.296 -0.818; N 1.684 -0.920 -0.847; C 2.297 -0.169 -1.931; C 3.811 -0.019 -1.824; H 1.456 -2.852 -2.808; H 0.320 -3.255 -1.521; H 1.782 -4.227 -1.753; H 2.035 -2.691 0.194; H 3.200 -2.352 -1.046; H 2.061 -0.610 -2.914; H 1.862 0.834 -1.940; H 4.336 -0.958 -2.004; H 4.094 0.342 -0.835; H 4.167 0.698 -2.567; C -0.555 3.527 1.626; C 0.254 3.205 0.375; N 0.842 1.882 0.378; C 2.095 1.844 1.117; C 3.210 2.698 0.525; H 0.054 3.430 2.527; H -1.401 2.843 1.723; H -0.941 4.549 1.595; H -0.387 3.318 -0.501; H 1.033 3.966 0.258; H 1.954 2.140 2.170; H 2.444 0.808 1.142; H 3.025 3.766 0.644; H 3.330 2.493 -0.539; H 4.155 2.477 1.026"}}, {"species": "ZrCp2(NEt2)", "name": "bis(cyclopentadienyl)(diethylamido)zirconium", "formula": "C14H20NZr", "spin": "doublet", "⟨S²⟩_in_ωB97M-V": 0.753, "starts_relaxed": {"by the learned potential": 40, "by DFT, until clearly higher": 2}, "in_PBE0-D3(BJ)": {"bonds_to_the_centre": [{"ligand": "Cp", "count": 2, "binds": "by 5 of its 5 possible donor atoms", "distances_Å": {"Zr–C": [2.499, 2.504, 2.505, 2.52, 2.525]}, "sum_of_those_bonds'_orders": 1.26, "ligand's_intrinsic_charge_e": -0.36}, {"ligand": "NEt2", "count": 1, "distances_Å": {"Zr–N": 2.105}, "bond_order": 0.97, "relaxed_force_constant_N_per_m": 241, "ligand's_intrinsic_charge_e": -0.32}], "angles_degrees": {"Cp–Zr–Cp": [134], "Cp–Zr–N": [113]}, "centre's_charge_e": {"intrinsic": 1.03, "Bader": 1.79}, "centre's_intrinsic_spin_population": 0.95, "dipole_moment_D": 0.23, "highest_filled_level_eV": -4.06, "orbital_gap_eV": 3.07, "zero_point_energy_kJ_per_mol": 808.3, "entropy_at_298_K_J_per_mol_K": 541, "strongest_harmonic_infrared_bands_[cm⁻¹,km/mol]": [[788, 181], [1040, 103], [3005, 86], [3114, 87], [3129, 90]], "atoms_Å": "Zr 0.000 0.000 0.000; C 1.489 -1.042 -1.723; C 1.392 0.328 -2.055; C 2.004 1.082 -1.028; C 2.513 0.169 -0.078; C 2.199 -1.134 -0.505; H 1.135 -1.871 -2.316; H 0.935 0.729 -2.945; H 2.110 2.155 -0.998; H 3.028 0.436 0.832; H 2.438 -2.050 0.012; C -1.635 0.887 -1.677; C -2.150 -0.350 -1.225; C -2.509 -0.188 0.132; C -2.199 1.129 0.517; C -1.640 1.796 -0.596; H -1.300 1.101 -2.678; H -2.292 -1.240 -1.818; H -2.924 -0.957 0.765; H -2.342 1.558 1.497; H -1.327 2.828 -0.626; C -0.615 0.799 3.873; C -0.879 -0.441 3.031; N 0.130 -0.650 1.998; C 1.243 -1.387 2.586; C 1.032 -2.894 2.563; H -1.363 0.906 4.663; H -0.639 1.694 3.246; H 0.368 0.757 4.345; H -1.870 -0.361 2.588; H -0.924 -1.317 3.692; H 2.172 -1.154 2.069; H 1.398 -1.064 3.625; H 0.949 -3.249 1.534; H 1.862 -3.416 3.047; H 0.112 -3.174 3.081"}}, {"species": "NEt2", "name": "diethylaminyl radical", "formula": "C4H10N", "smiles": "CC[N]CC", "spin": "doublet", "⟨S²⟩_in_ωB97M-V": 0.754}], "run_times": ["search over shapes, conformers and spins, with the learned potential OrbMol-v2, 3 runs (15 to 51 atoms): 29 to 765 s each on 4 vCPUs (AMD EPYC).", "PBE0-D3(BJ) relaxations and vibrations, in the DFT code (51 atoms): 487 s on 32 vCPUs (AMD EPYC).", "single points in four functionals, with PBE0's charges and bond orders, in the DFT code (51 atoms): 247 s on 32 vCPUs (AMD EPYC).", "PBE0-D3(BJ) relaxations and vibrations, in the DFT code (36 atoms): 1,081 s on 16 vCPUs (AMD EPYC).", "single points in four functionals, with PBE0's charges and bond orders, in the DFT code (36 atoms): 303 s on 16 vCPUs (AMD EPYC).", "PBE0-D3(BJ) relaxations and vibrations, in the DFT code (15 atoms): 48 s on 4 vCPUs (AMD EPYC).", "single points in four functionals, with PBE0's charges and bond orders, in the DFT code (15 atoms): 64 s on 4 vCPUs (AMD EPYC).", "PBE0 single points without and with spin–orbit coupling, in the DFT code, 2 runs (36 to 51 atoms): 38 to 170 s each on 16 vCPUs (AMD EPYC).", "PBE0 single points without and with spin–orbit coupling, in the DFT code (15 atoms): 57 s on 4 vCPUs (AMD EPYC).", "PBE0-D3(BJ) single points of the two unrelaxed fragments, in the DFT code (36 atoms): 17 s on 16 vCPUs (AMD EPYC)."]}